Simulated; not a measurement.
{"formula": "Sr2ZnSbP", "space_group": "P2_1/m", "property": "orbital make-up of the electronic states", "method": {"name": "r²SCAN+rVV10, with Löwdin's projections of the states", "program": "our DFT code", "known_error": "In our tests on 61 crystals, our DFT code and VASP agreed within 0.05 eV on a centre and 1 point on a share nine times in ten, but another choice of orbitals often changes a share by 10 to 60% of itself, and typically moves a centre by 0.1 eV, or by 0.3 for an early metal's d and 0.7 for a metal's p."}, "notes": ["Our DFT code projects the states on free atoms' orbitals, made orthogonal by Löwdin's method, and our own script averages over energy, so counts and shares are approximate.", "A shell's centre is the mean energy of the middle 80% of its filled states, over all its element's atoms, and its marks are the means around their 10% and 90% points. Its count includes its share of the bonds, so a formally empty shell has one too.", "In our tests against measurement (in arXiv:1505.05245 and arXiv:2007.11150), r²SCAN put the d states of Zn and Cd 1.6 to 3.2 eV too high.", "Energies are from the valence-band top, and states are counted down to −17 eV. A shell may have gaps between its marks, so its centre is a mean and needn't be a level. Weight in a distant band can pull a mark far out, and the centre too.", "The shares of the highest filled and the lowest empty state are means over any states that are degenerate with them. Those within 0.3 eV can differ, since a flatter band nearby can outweigh that state.", "The rest of the states lies in shells that aren't named, such as most elements' outer s, or in no orbital, as between the atoms. Most metals' empty p shells aren't projected on, so their neighbours' counts and shares take in part of that weight.", "The empty d shell of Sr is projected on for the shares, and not for the counts.", "The d shell of Sr is wide enough to take in part of the neighbours' states, so its weight in the filled states can be too high.", "These states are calculated without spin–orbit coupling, which would split Sb 5p.", "The remaining notes are on the crystal's structure and ground state.", "Without spin–orbit coupling, a narrow gap in r²SCAN+rVV10 of a compound of Sb, Te, Hg or Tl can be too wide as well as too narrow."], "values": {"filled_shells": {"Zn 3d": {"electrons_per_atom": 10.0, "centre_eV": -7.45, "lower_mark_eV": -7.7, "upper_mark_eV": -7.3}, "Sb 5s": {"electrons_per_atom": 1.8, "centre_eV": -9.13, "lower_mark_eV": -9.8, "upper_mark_eV": -6.1}, "Sb 5p": {"electrons_per_atom": 4.8, "centre_eV": -2.06, "lower_mark_eV": -4.2, "upper_mark_eV": -1.0}, "P 3p": {"electrons_per_atom": 4.9, "centre_eV": -1.81, "lower_mark_eV": -3.6, "upper_mark_eV": -0.9}}, "shares_within_0.3_eV_of_the_valence_band_top_percent": {"Sb 5p": 47, "P 3p": 39, "Sr 4d": 7, "Zn 3d": 2, "Sb 5s": 1, "the rest": 3}, "shares_within_0.3_eV_of_the_conduction_band_bottom_percent": {"Sr 4d": 68, "P 3p": 4, "Sb 5p": 3, "the rest": 25}, "shares_of_the_highest_filled_state_percent": {"Sb 5p": 52, "P 3p": 41, "Zn 3d": 2, "Sr 4d": 2, "the rest": 3}, "shares_of_the_lowest_empty_state_percent": {"Sr 4d": 70, "P 3p": 2, "Sb 5p": 1, "the rest": 27}}, "structure": {"cell": {"a": 7.528, "b": 4.423, "c": 9.309, "beta": 106.76}, "sites": [["Sr", "2e", 0.1894, 0.25, 0.3951], ["Sr", "2e", 0.2263, 0.25, 0.9698], ["Zn", "2e", 0.5143, 0.25, 0.7379], ["Sb", "2e", 0.6901, 0.25, 0.3018], ["P", "2e", 0.8259, 0.25, 0.8234]], "relaxed_in": "r²SCAN+rVV10", "starting_structure": "a calculated one from the Alexandria database"}, "ground_state": {"method": "r²SCAN+rVV10", "program": "our DFT code", "energy_above_hull_meV_per_atom": 9, "magnetic_order": "none"}, "run_times": {"this_property": ["Our DFT code, r²SCAN+rVV10 single point with density of states, 2 runs (10 atoms, 112 k-points, 728-point k-mesh for the density of states): 31 to 38 s each on 16 vCPUs (AMD EPYC).", "Of these, the runs added for the analysis of the shells (methods run: r²SCAN+rVV10) used 8.3 vCPU-minutes.", "Of these, the runs added for the analysis of the band edges (methods run: r²SCAN+rVV10) used 10 vCPU-minutes.", "A calculation may also rest on runs that weren't added for it."]}}